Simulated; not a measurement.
{"formula": "BiScO3", "space_group": "R3c", "property": "refractive index and optical absorption", "method": {"name": "r²SCAN with spin–orbit coupling, by independent particles, with the shift that would give HSE06's gap without the coupling, and without excitons, local fields or phonons", "program": "dft", "known_error": "In our tests it missed 15 measured gaps of compounds of Tl, Pb or Bi by 0.4 eV on average, mostly too low, and eight refractive indices were 4% too high."}, "notes": ["Each transition is smeared by 0.1 eV, which limits how well an onset is placed.", "The remaining notes are on the crystal's structure and ground state.", "With spin–orbit coupling a gap in r²SCAN is usually too narrow, so it needn't be nearer the real one than the gap without."], "values": {"refractive_index_at_long_wavelengths": 2.33, "electronic_permittivity": 5.42, "refractive_index_at_589_nm": 2.43, "refractive_index_at_589_nm_by_polarisation": {"across c": 2.45, "along c": 2.38}, "birefringence_at_long_wavelengths": 0.062, "birefringence_at_589_nm": 0.08, "abbe_number": 18, "onset_of_direct_absorption_at_1_per_μm_eV": 3.89, "onset_above_band_gap_eV": 0.07, "onset_of_direct_absorption_at_10_per_μm_eV": 4.0, "direct_absorption_at_589_nm_per_μm": 0, "efficiency_of_an_ideal_solar_cell_0.5_μm_thick_by_direct_absorption_percent": 0.1}, "structure": {"cell": {"a": 5.756, "c": 14.423}, "sites": [["Bi", "6a", 0, 0, 0], ["Sc", "6a", 0, 0, 0.2148], ["O", "18b", 0.1013, 0.359, 0.2772]], "relaxed_in": "r²SCAN", "starting_structure": "a calculated one from the Materials Project"}, "ground_state": {"method": "r²SCAN", "program": "dft", "energy_above_hull_meV_per_atom": 27, "magnetic_order": "none"}, "notes_on_the_results": {"notes": ["Every transition is moved up by 0.67 eV, which without the coupling would make the least direct gap 4.36 eV, as in HSE06. The coupling narrows r²SCAN's least direct gap by 0.47 eV, to 3.23 eV, which the shift makes 3.89 eV. It narrows r²SCAN's band gap by 0.46 eV, and the same change turns the 4.29 eV in HSE06 into 3.83 eV.", "Up to 11 eV, the mean ε₂, smoothed, has peaks of 4.8 at 4.4 eV, 7.5 at 5.9 eV and 7.8 at 7.2 eV.", "Without the coupling, by the same functional and shift, absorption would reach 1 per μm at 4.36 eV, which is 0.07 eV above its band gap of 4.29 eV; the index at 589 nm would be 2.36; the Abbe number would be 22.0; a film's efficiency would be 0.0%.", "The remaining notes are on the crystal's structure and ground state.", "Without spin–orbit coupling, a wide gap in r²SCAN of an oxide of Bi is typically within about 10% of the measured edge of absorption."]}, "run_times": {"this_property": ["r²SCAN single point (10 atoms, 4×4×4 k-mesh): 10 s on 4 vCPUs (Intel Xeon).", "HSE06 single point with band energies (10 atoms, 50 k-points, bands at 5 k-points): 18 s on 16 vCPUs (AMD EPYC).", "r²SCAN+SOC single point with band energies (10 atoms, 4×4×4 k-mesh, with a search for the band edges over many further k-points): 16 s on 16 vCPUs (AMD EPYC).", "r²SCAN+SOC single point with independent-particle optics (10 atoms, 98 k-points, 12,250-point k-mesh for the optics, 82 empty bands): 13 min on 32 vCPUs (AMD EPYC).", "r²SCAN single point with independent-particle optics (10 atoms, 98 k-points, 12,250-point k-mesh for the optics, 41 empty bands): 3.4 min on 16 vCPUs (AMD EPYC).", "r²SCAN single point with independent-particle optics (10 atoms, 5×5×5 k-mesh, 41 empty bands): 4.6 min on 4 vCPUs (Intel Xeon).", "Together these used 8.5 vCPU-hours."]}}